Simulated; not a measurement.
{"formula": "PtZn4", "space_group": "I4/m", "property": "plasma frequency and Fermi velocity", "method": {"name": "r²SCAN", "program": "The DFT code and BoltzTraP2 26.3.1", "known_error": "In our tests on 28 metals, its plasma frequencies missed the measured ones by 13% in the median and were mostly too high, most of all in the magnets Fe and FeSn, at 1.7 and 2.6 times the measured."}, "notes": ["BoltzTraP2 interpolated the bands from 395 irreducible k-points. The sums over the Fermi surface are at 300 K, without spin–orbit coupling. The plasma frequency is Drude's, unscreened. All electrons are taken to have one mean free path λ, which isn't calculated. Correlations that make electrons heavier are left out."], "structure": {"cell": {"a": 6.088, "c": 3.769}, "sites": [["Pt", "2a", 0, 0, 0], ["Zn", "8h", 0.2016, 0.398, 0]], "relaxed_in": "r²SCAN", "starting_structure": "a calculated one from the Alexandria database"}, "values": {"plasma_frequency_eV": 6.61, "rms_fermi_velocity_1e5_m_per_s": 10.6, "resistivity_times_mean_free_path_1e-16_ohm_m2": 12.5, "lowest_plasma_frequency_eV": 6.36, "highest_plasma_frequency_eV": 6.73, "resistivity_times_mean_free_path_along_best_axis_1e-16_ohm_m2": 12.1, "resistivity_times_mean_free_path_along_worst_axis_1e-16_ohm_m2": 13.3}, "ground_state": {"method": "r²SCAN", "program": "dft", "energy_above_hull_meV_per_atom": 25, "magnetic_order": "none"}, "notes_on_the_results": {"notes": ["The plasma frequency is 6.73 eV in the ab plane and 6.36 along c, with a root mean square of 6.61. On their own k-mesh, these sums have 0.21 states per eV and atom at the Fermi level.", "The resistivity times λ is 12.1 × 10⁻¹⁶ Ω m² in the ab plane and 13.3 along c, with a harmonic mean of 12.5."]}, "run_times": {"this_property": ["r²SCAN single point with band energies, 3 runs (5 atoms, 768 k-points): from 12 s (bands at 168 k-points) to 17 s (bands at 395 k-points) on 4 vCPUs (AMD EPYC), summing to 45 s.", "BoltzTraP2, band interpolation and Boltzmann transport, 2 runs (5 atoms, 4 bands): 7 s (168 irreducible k-points) and 8 s (395 irreducible k-points) on 4 vCPUs (Intel Xeon).", "Together these used 4.0 vCPU-minutes."]}}